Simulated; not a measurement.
{"material": "amorphous SiO₂/largely crystalline HfO₂ with an oxide layer of Ti", "family": "dipole layers between amorphous silica and largely crystalline hafnia", "design": {"dopant": "Ti", "codopant": null, "share": 50}, "added_cations_1e14_per_cm2": {"Ti": 7.26}, "method": "Learned potentials made this structure. NEP89 quenched the two films, and PET-MAD relaxed them, and then, with every mass set to 25 u, melted the middle of the stack at 5000 K, held it at 3200 K for 4.5 ps, cooled it to 1400 K in 9 ps and then to 100 K, and relaxed it. r²SCAN at 500 eV (PAW, Γ point, dipole correction) then relaxed it for up to 12 steps, towards 0.12 eV/Å. Atoms tagged 0 stayed where the potentials put them, and those tagged 2 moved as one body. The undoped stacks' and crystalline oxides' values were calculated beforehand in the DFT code, with the same PAW files. A threshold shift is the vacuum step of a blank, which is the same stack with a layer of HfO₂, less this stack's.", "check_against_measurements": "This method missed its check: for six elements, differences between mean shifts were 0.32 V off, where 0.25 was allowed and predicting no change gives 0.44. That supports a large change's direction, and not its size. The other quantities are unchecked. Measured with Ti alone, in other stacks: about +0.25 V for 1 nm of its oxide (Maeng et al., Applied Physics Letters 96, 082905, 2010).", "limits": "There is no silicon channel, gate metal or fixed charge, and the layer was put at the interface by hand. The potentials have no explicit long-range electrostatics. PET-MAD's energies favour large dipoles more than r²SCAN's do, so it probably exaggerates differences between layers. The slab's free faces can set its gap. The melt's height is fixed by an assumed volume for each oxide, which the added thickness mostly repeats.", "note": "This is one small glass. Its step scatters from glass to glass by 0.6 to 1.2 V, depending on the layer, so only the mean of many is a prediction. A state's shares are as the DFT code divides it among the atoms, and another division would give other shares.", "zero_of_the_shifts": "The blank only adds HfO₂ to HfO₂, which should shift nothing, yet its vacuum step lies 0.26 ± 0.05 V from that of the stack with no layer, for an unknown cause. So the zero of these shifts is unsure by about that much, and those from the blank were mostly more negative than the measured ones. This layer's mean shift is negative from the blank and positive from the stack with no layer, so the calculation doesn't show which way it moves a threshold.", "threshold_shift_of_all_cells_V": {"mean": -0.029, "standard_error": 0.062, "cells": 127, "mean_from_the_stack_with_no_layer": 0.234}, "r2SCAN": {"vacuum_step_hafnia_less_silica_eV": -2.143, "slab_gap_eV": 3.158, "highest_filled_state_shares": {"Si": 0.01, "O": 0.94, "Hf": 0.01, "Ti": 0.03}, "lowest_empty_state_shares": {"Si": 0.01, "O": 0.21, "Hf": 0.03, "Ti": 0.76}, "threshold_shift_V": 1.522, "largest_force_left_eV_per_angstrom": 0.085, "dopants": {"Ti": {"effective_coordination_number": 4.34, "oxygen_bond_angstrom": 1.869, "share_of_its_oxygens_on_Si": 0.57, "share_of_its_oxygens_on_Hf": 0.21}}, "Si_O_Si_bridges": 39, "oxygens_on_one_Si": 18, "O_O_bonds": 0}, "structure_from_the_learned_potentials": {"cell_angstrom": [10.5, 10.5, 29.0], "elements": "Si O O Si Si O O O O Si O O O Si O Si O Si O O O O Si O Si Si Si Si O O Si O O O Si Si Si Si O O O O Si O O O Si O O O O O O O O Si O O O O O O O O O Si O Si O Si O Si O O O Hf O O Hf O Hf Hf Hf O O Hf Hf O Hf O O O Hf O Hf O O O O O Hf Hf O O Hf O Hf O O O O O O Hf Hf O O Hf O O O O O Hf O Hf O O O Hf O Hf O O O Hf Hf O O Hf O O O O Ti O Ti Ti Ti O Ti O Ti O O O O Ti O O O O O O O Ti O O", "tags": "011110101110101011011100011100110011010010000101001111111101111000100001212211212121211222211211112122212211112111122122121122222212211212112121111111111111111111111111", "positions_angstrom": [[6.169, 8.598, 8.468], [0.196, 0.475, 11.636], [9.82, 3.187, 9.675], [9.537, 10.105, 10.892], [8.13, 3.682, 13.255], [3.147, 6.063, 6.708], [2.876, 5.186, 10.82], [7.966, 6.501, 5.965], [5.545, 8.045, 9.866], [7.076, 9.486, 12.786], [7.335, 5.827, 18.138], [3.481, 0.656, 8.128], [8.657, 1.278, 16.665], [1.668, 5.991, 7.399], [6.389, 8.076, 12.401], [1.436, 3.488, 6.099], [3.485, 9.868, 11.61], [0.718, 0.545, 13.187], [7.749, 8.847, 8.659], [8.284, 6.929, 15.953], [5.069, 1.149, 10.124], [1.923, 7.653, 11.322], [9.06, 3.06, 6.445], [9.16, 4.525, 7.089], [2.323, 1.757, 8.316], [10.406, 3.886, 11.017], [3.117, 8.001, 15.158], [1.711, 6.289, 10.466], [2.502, 4.258, 5.086], [5.231, 5.897, 5.308], [8.726, 7.793, 9.414], [9.37, 3.534, 12.217], [0.892, 1.212, 8.837], [1.892, 6.64, 8.878], [6.311, 7.188, 11.036], [9.042, 5.576, 15.333], [6.396, 6.218, 6.452], [2.554, 8.761, 12.358], [6.425, 4.864, 7.39], [9.197, 1.808, 7.478], [6.709, 3.612, 12.472], [5.918, 7.503, 7.308], [6.14, 3.351, 6.812], [2.119, 2.193, 6.763], [5.834, 2.175, 7.882], [2.883, 2.942, 9.277], [3.899, 4.96, 5.736], [3.268, 7.921, 13.532], [10.445, 3.09, 5.505], [4.702, 3.563, 6.063], [1.466, 1.873, 13.721], [1.33, 3.182, 11.357], [0.29, 5.482, 10.774], [3.312, 6.456, 15.573], [5.534, 5.797, 11.273], [2.794, 3.553, 10.772], [4.024, 3.014, 11.678], [8.98, 0.655, 9.794], [7.493, 2.953, 5.93], [4.108, 9.239, 15.612], [7.851, 6.972, 10.519], [9.903, 8.703, 10.105], [9.939, 0.369, 14.165], [9.209, 6.753, 8.296], [0.376, 6.528, 6.478], [5.028, 0.92, 8.547], [8.478, 9.637, 12.003], [9.854, 1.72, 8.961], [5.696, 10.062, 8.047], [9.309, 6.097, 6.848], [1.32, 4.409, 7.459], [7.032, 6.994, 16.964], [7.364, 10.063, 22.096], [4.223, 1.15, 13.718], [2.11, 2.328, 23.862], [5.614, 3.699, 22.386], [5.652, 6.75, 16.311], [9.387, 9.232, 16.411], [3.866, 6.283, 23.489], [2.055, 8.59, 20.278], [2.113, 3.698, 22.389], [5.54, 9.833, 18.706], [9.113, 8.949, 22.389], [5.594, 0.831, 20.142], [5.616, 5.137, 23.912], [7.401, 1.874, 19.851], [0.282, 7.254, 19.74], [7.362, 7.537, 21.905], [0.366, 6.284, 23.489], [0.361, 7.536, 21.904], [9.113, 7.579, 23.862], [5.72, 8.636, 20.286], [2.18, 9.898, 18.7], [5.615, 10.388, 23.912], [2.282, 4.395, 18.212], [2.141, 0.821, 20.144], [9.075, 6.074, 20.012], [9.075, 3.407, 20.229], [2.11, 7.578, 23.864], [10.489, 6.299, 15.179], [2.113, 8.948, 22.39], [7.365, 6.284, 23.488], [3.858, 7.536, 21.906], [2.082, 3.912, 16.248], [0.364, 1.035, 23.487], [0.363, 10.062, 22.098], [0.432, 2.084, 19.79], [5.62, 6.091, 19.965], [9.232, 0.925, 19.988], [1.516, 9.637, 13.26], [0.36, 2.286, 21.902], [1.928, 6.061, 19.616], [0.357, 3.556, 18.374], [9.136, 4.603, 18.48], [7.342, 7.213, 19.865], [9.113, 10.387, 23.912], [3.857, 2.286, 21.903], [5.573, 4.501, 18.503], [0.365, 4.813, 22.099], [2.114, 10.386, 23.913], [2.182, 3.374, 20.167], [5.611, 2.329, 23.858], [10.376, 6.289, 17.844], [3.758, 7.064, 19.75], [2.116, 5.136, 23.914], [3.864, 1.035, 23.487], [9.111, 2.329, 23.858], [3.864, 4.812, 22.099], [5.611, 7.578, 23.86], [9.114, 3.7, 22.386], [8.854, 4.366, 16.4], [7.364, 1.035, 23.485], [3.863, 10.062, 22.099], [3.913, 5.661, 18.199], [3.935, 3.189, 18.276], [5.613, 8.95, 22.388], [3.878, 1.94, 19.841], [7.359, 2.288, 21.902], [5.653, 3.371, 20.219], [9.304, 10.107, 18.388], [9.115, 5.138, 23.912], [9.033, 8.679, 20.029], [7.364, 4.815, 22.096], [7.41, 3.162, 18.244], [2.599, 2.811, 14.902], [5.604, 5.694, 13.854], [8.661, 0.061, 15.307], [5.156, 4.509, 12.526], [4.748, 5.343, 15.347], [5.858, 4.067, 16.415], [7.257, 2.651, 16.226], [6.043, 1.289, 16.122], [4.49, 0.538, 15.351], [8.4, 5.135, 13.935], [6.164, 0.203, 12.277], [7.938, 2.596, 14.469], [0.486, 8.65, 18.258], [0.075, 7.658, 16.441], [1.652, 8.349, 15.871], [7.028, 8.265, 18.002], [3.898, 0.472, 18.324], [3.916, 3.939, 14.194], [0.551, 0.666, 18.233], [3.832, 8.506, 18.416], [3.123, 1.477, 16.019], [4.571, 0.839, 11.837], [7.302, 9.696, 14.383], [7.342, 0.23, 18.538]]}, "structure_after_r2SCAN": {"cell_angstrom": [10.5, 10.5, 29.0], "elements": "Si O O Si Si O O O O Si O O O Si O Si O Si O O O O Si O Si Si Si Si O O Si O O O Si Si Si Si O O O O Si O O O Si O O O O O O O O Si O O O O O O O O O Si O Si O Si O Si O O O Hf O O Hf O Hf Hf Hf O O Hf Hf O Hf O O O Hf O Hf O O O O O Hf Hf O O Hf O Hf O O O O O O Hf Hf O O Hf O O O O O Hf O Hf O O O Hf O Hf O O O Hf Hf O O Hf O O O O Ti O Ti Ti Ti O Ti O Ti O O O O Ti O O O O O O O Ti O O", "tags": "011110101110101011011100011100110011010010000101001111111101111000100001212211212121211222211211112122212211112111122122121122222212211212112121111111111111111111111111", "positions_angstrom": [[6.169, 8.598, 8.468], [0.35, 0.294, 11.639], [9.88, 3.205, 9.624], [9.612, 10.057, 10.886], [8.233, 3.522, 13.14], [3.147, 6.063, 6.708], [2.942, 5.145, 10.772], [7.966, 6.501, 5.965], [5.558, 8.028, 9.866], [7.187, 9.402, 12.835], [7.675, 5.226, 18.106], [3.481, 0.656, 8.128], [8.807, 0.95, 16.416], [1.668, 5.991, 7.399], [6.417, 8.053, 12.397], [1.436, 3.488, 6.099], [3.695, 9.729, 11.728], [0.866, 0.356, 13.185], [7.749, 8.847, 8.659], [8.748, 6.438, 16.055], [5.116, 1.04, 10.156], [2.007, 7.601, 11.316], [9.06, 3.06, 6.445], [9.16, 4.525, 7.089], [2.323, 1.757, 8.316], [10.507, 3.827, 10.981], [3.357, 7.693, 15.138], [1.77, 6.244, 10.454], [2.502, 4.258, 5.086], [5.231, 5.897, 5.308], [8.729, 7.79, 9.403], [9.496, 3.355, 12.154], [0.892, 1.212, 8.837], [1.892, 6.64, 8.878], [6.329, 7.174, 11.03], [9.41, 5.098, 15.306], [6.396, 6.218, 6.452], [2.716, 8.601, 12.393], [6.425, 4.864, 7.39], [9.197, 1.808, 7.478], [6.854, 3.563, 12.291], [5.918, 7.503, 7.308], [6.14, 3.351, 6.812], [2.119, 2.193, 6.763], [5.834, 2.175, 7.882], [2.954, 2.924, 9.252], [3.899, 4.96, 5.736], [3.371, 7.629, 13.51], [10.445, 3.09, 5.505], [4.702, 3.563, 6.063], [1.587, 1.709, 13.703], [1.424, 3.115, 11.329], [0.362, 5.432, 10.799], [3.656, 6.192, 15.608], [5.551, 5.792, 11.314], [2.882, 3.517, 10.754], [4.098, 2.966, 11.673], [9.035, 0.668, 9.86], [7.493, 2.953, 5.93], [4.326, 8.941, 15.555], [7.865, 6.961, 10.511], [9.933, 8.673, 10.07], [10.1, 0.099, 14.148], [9.209, 6.753, 8.296], [0.376, 6.528, 6.478], [5.028, 0.92, 8.547], [8.528, 9.611, 11.979], [9.854, 1.72, 8.961], [5.696, 10.062, 8.047], [9.309, 6.097, 6.848], [1.32, 4.409, 7.459], [7.448, 6.464, 17.008], [7.717, 9.288, 22.089], [4.235, 1.142, 13.803], [2.463, 1.553, 23.854], [5.967, 2.924, 22.379], [6.058, 6.44, 16.335], [9.744, 8.735, 16.497], [4.219, 5.508, 23.482], [2.428, 7.87, 20.254], [2.466, 2.923, 22.381], [5.897, 9.188, 18.696], [9.466, 8.174, 22.382], [5.945, 0.124, 20.11], [5.969, 4.362, 23.905], [7.732, 1.248, 19.787], [0.66, 6.485, 19.751], [7.715, 6.762, 21.897], [0.719, 5.509, 23.482], [0.714, 6.761, 21.897], [9.466, 6.804, 23.855], [6.061, 7.919, 20.255], [2.512, 9.21, 18.67], [5.968, 9.612, 23.904], [2.617, 3.771, 18.19], [2.49, 0.105, 20.108], [9.431, 5.335, 19.979], [9.417, 2.678, 20.182], [2.464, 6.802, 23.857], [10.879, 5.781, 15.175], [2.466, 8.173, 22.383], [7.718, 5.509, 23.481], [4.211, 6.761, 21.898], [2.446, 3.56, 16.222], [0.717, 0.26, 23.479], [0.716, 9.287, 22.091], [0.756, 1.372, 19.769], [5.97, 5.375, 19.969], [9.522, 0.206, 20.036], [1.725, 9.492, 13.32], [0.713, 1.511, 21.895], [2.316, 5.347, 19.653], [0.711, 2.852, 18.343], [9.493, 3.918, 18.4], [7.696, 6.478, 19.882], [9.466, 9.612, 23.905], [4.21, 1.511, 21.896], [5.901, 3.859, 18.484], [0.718, 4.038, 22.092], [2.467, 9.611, 23.906], [2.509, 2.636, 20.176], [5.964, 1.554, 23.85], [10.783, 5.587, 17.835], [4.133, 6.409, 19.72], [2.469, 4.361, 23.906], [4.217, 0.26, 23.48], [9.464, 1.554, 23.851], [4.217, 4.037, 22.092], [5.964, 6.804, 23.853], [9.467, 2.925, 22.379], [9.19, 3.841, 16.309], [7.717, 0.26, 23.478], [4.216, 9.287, 22.092], [4.264, 5.061, 18.142], [4.265, 2.57, 18.28], [5.966, 8.175, 22.381], [4.211, 1.26, 19.806], [7.712, 1.513, 21.894], [6.003, 2.646, 20.205], [9.578, 9.308, 18.569], [9.468, 4.362, 23.905], [9.4, 7.936, 20.142], [7.718, 4.04, 22.089], [7.716, 2.607, 18.202], [2.901, 2.47, 14.799], [5.887, 5.485, 13.893], [8.988, -0.467, 15.367], [5.295, 4.427, 12.516], [5.054, 5.042, 15.388], [6.141, 3.708, 16.399], [7.484, 2.25, 16.056], [6.163, 0.984, 16.067], [4.617, 0.272, 15.363], [8.628, 4.895, 13.931], [6.252, 0.182, 12.509], [7.948, 2.406, 14.287], [0.796, 7.926, 18.32], [0.404, 7.106, 16.482], [1.91, 7.973, 15.925], [7.566, 7.683, 18.11], [4.237, -0.174, 18.271], [4.172, 3.765, 14.183], [0.804, -0.077, 18.279], [4.197, 7.865, 18.397], [3.24, 1.129, 16.062], [4.686, 0.767, 11.896], [7.541, 9.388, 14.424], [7.693, -0.34, 18.409]]}, "run_times": ["melt and quench of 2 cells with the learned potential PET-MAD, 64 runs (168 atoms): 2,288 to 5,323 s each on 4 vCPUs (AMD EPYC, Intel Xeon).", "r²SCAN relaxation, 128 runs (168 atoms): 71 to 881 s each on 16 vCPUs (AMD EPYC, Intel Xeon).", "HSE06 single point, 4 runs (168 atoms): 429 to 846 s each on 16 vCPUs (AMD EPYC, Intel Xeon)."]}